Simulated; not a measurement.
{"formula": "Sr2Rh3Ga", "space_group": "R-3m", "property": "relaxed structure and formation energy", "method": {"name": "r²SCAN", "program": "dft", "known_error": "On alloys and other crystals with few anions or none in our tests, it missed measured formation enthalpies by 0.05 eV per atom and volumes by 1.5% on average. Its competing phases and elements may have used one too. Put on one zero, their energies agreed within 0.13 meV per atom in nine of ten, but about one magnetic run in fifty ended in another state."}, "notes": ["A learned potential took the relaxation's first steps, and DFT finished it. No distortion of lower symmetry was looked for, except any that an order of spins or orbitals brings, so the crystal may be unstable against one.", "The hull is built from a list of measured and predicted phases of these elements, in the same method. Most of those were relaxed by a learned potential and then loosely by DFT, which in a few left the potential's cell as it was.", "In our tests the cohesive energies of 22 transition metals missed by 0.4 eV per atom on average, and a compound carries its elements' errors in proportion.", "The states at the Fermi level are averaged over about 0.1 eV.", "Our list of phases has no other structure of this formula, so none was compared."], "structure": {"cell": {"a": 5.669, "c": 12.367}, "sites": [["Sr", "6c", 0, 0, 0.373], ["Rh", "9d", 0.5, 0, 0.5], ["Ga", "3a", 0, 0, 0]], "relaxed_in": "r²SCAN", "before_relaxation": {"source": "a calculated one from the Alexandria database", "space_group": "R-3m", "cell": {"a": 5.707, "c": 12.527}, "sites": [["Sr", "6c", 0, 0, 0.3734], ["Rh", "9d", 0.5, 0, 0.5], ["Ga", "3a", 0, 0, 0]]}}, "values": {"formation_energy_eV_per_atom": -0.487, "energy_above_hull_meV_per_atom": 3, "cohesive_energy_eV_per_atom": 4.28, "band_gap_eV": 0.0, "states_at_fermi_level_per_eV_per_atom": 0.4, "unenhanced_sommerfeld_coefficient_mJ_per_K2_per_mol_of_atoms": 0.95, "density_g_per_cm3": 8.01, "volume_Å3_per_atom": 19.12, "magnetic_order": "none", "dimensions_of_bonding": 3, "is_polar": false, "nearest_neighbours_Å": {"Rh–Ga": 2.63, "Sr–Rh": 3.03}, "neighbours": {"Sr": "9 Rh (3 at 3.03 and 6 at 3.24 Å), 4 Sr (1 at 3.14 and 3 at 3.42 Å) and 3 Ga at 3.31 Å", "Rh": "2 Ga at 2.63 Å, 4 Rh at 2.83 Å and 6 Sr (2 at 3.03 and 4 at 3.24 Å) [icosahedron]", "Ga": "6 Rh at 2.63 Å and 6 Sr at 3.31 Å [icosahedron]"}, "lowest_mixture_of_other_formulas": [{"formula": "Sr2Rh2Ga", "space_group": "C2/c", "share_of_atoms": 0.469, "formation_energy_eV_per_atom": -0.53, "structure_is_from": "OQMD"}, {"formula": "SrRh2", "space_group": "Fd-3m", "share_of_atoms": 0.281, "formation_energy_eV_per_atom": -0.278, "structure_is_from": "the Materials Project"}, {"formula": "Sr5Rh12Ga7", "space_group": "R-3m", "share_of_atoms": 0.25, "formation_energy_eV_per_atom": -0.654, "structure_is_by_analogy": true}], "energy_above_that_mixture_meV_per_atom": 3}, "notes_on_the_results": {"notes": ["The formation energy is relative to fcc Sr (ferromagnetic in r²SCAN, unlike the real metal; the moments lower it by about 8 meV per atom), fcc Rh and α-Ga.", "The relaxed crystal is itself among the listed phases, one from Alexandria.", "No lower state came from starting with parallel spins."]}, "run_times": {"relaxation_and_ground_state": ["The learned potential PET-MAD, first guess at the structure, which DFT may not use (6 atoms): 11 s on 4 vCPUs (AMD EPYC).", "r²SCAN single point, 5 runs (6 atoms): from 6 s (7×7×7 k-mesh, light settings) to 15 s (7×7×7 k-mesh, spin-polarised, light settings) on 4 vCPUs (AMD EPYC), summing to 46 s.", "r²SCAN relaxation (6 atoms, 7×7×7 k-mesh, 4 steps): 10 s on 4 vCPUs (AMD EPYC).", "r²SCAN single point with band energies (6 atoms, 500 k-points, bands at 247 k-points): 22 s on 4 vCPUs (AMD EPYC).", "Together these used 5.9 vCPU-minutes."]}}